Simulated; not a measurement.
{"subject": "Diffusion of La along the coincidence interface of Cu(111) with bcc Ta(110)", "series": ["Solutes and the host's own atoms diffusing along the coincidence interface of Cu(111) with bcc Ta(110), in which the moving element changes", "Diffusion of La along interfaces of Cu (fcc), in which the liner or cap changes"], "method": "Plane-wave PAW r²SCAN, at a cutoff of 450 eV, with no spin–orbit coupling, zero-point energy, tunnelling or entropy. The periodic cell has 138 sites and one defect, 8.8 Å from its images. Its size is fixed, as are the atoms at its second interface, 14.7 Å away through the Cu and 9.3 Å on the other side. The perfect crystal's cell has 108 sites, and meshes that are about as dense. A learned potential proposed the defect's forms and the hops between them, some of several atoms at once, from 4.5 Å into the Cu, where heights are negative, to 1.0 Å beyond the interface. The guest wasn't tried on the sites of the Ta or inside that, where it may lie lower. An optimiser of ours then relaxed on r²SCAN's forces the forms that might be lowest, and the forms and saddles of the lowest routes, aiming at 0.03 eV/Å, on 5 k-points and with a Gaussian smearing of 0.25 eV. Those runs had no spin. It passed by those of the host's hops that the potential, corrected by the case's DFT results, put about 0.3 eV or more under their route's top. For some lesser hop it found only a path that stays under the route's top, and no saddle. Hops in which atoms pass from site to site in a ring round the cell were left out. Each relaxed hop was traced from end to end, in steps that move no atom by more than about 1 Å, so a short one may have no points but its ends and its top. No frequencies were calculated. Each energy is a single point on 31 k-points, with a search for lower electronic states, extrapolated from a smearing of 0.15 eV. There the program solves a few k-points and interpolates to the rest, and the search's trials take a coarser mesh. The other methods are such single points on r²SCAN's deciding structures, on 31 k-points, scaled to their own volume of Cu: PBEsol (360 eV, lengths × 0.9964) and RPBE (360 eV, lengths × 1.0269). Lengths, charges and moments are r²SCAN's. A route is a chain of hops that carries La on without end, at least partly along the named direction, and its migration barrier is its highest point over that defect's lowest form. A guest and its vacancy or extra atom travel together, within about half the cell's width, so routes on which they part are left out. Each activation energy counts from the lowest state in its own cell, so where the interface binds the mover it can have a higher one than the crystal and still carry more. An activation energy adds the cost of forming that defect from the lowest state of La in the same cell, with the host's atoms taken from or given to the perfect crystal.", "known_errors": "In random cases without a gap, a second search, twice as hard and on another potential, changed the easiest direction's value by 0.03 eV on average (2% of the mean value), and by over 0.1 eV in 4 of 32, and the other direction's by 0.02 eV on average (1% of the mean value), and by over 0.1 eV in 3 of 32. In tests, mostly of metals' grain boundaries, a new search in a cell of about twice the area changed the easiest direction's value by 0.15 eV on average (8% of the mean value), and by over 0.1 eV in 7 of 12, and the other direction's by 0.13 eV on average (6% of the mean value), and by over 0.1 eV in 3 of 11. One ordered boundary or interface at 0 K isn't a real one, which is more disordered and has many routes.", "lab_check": "This sort missed its lab check, of activation energies along wires' interfaces. Differences between liners or caps were off by 0.39 eV, or 128% of their measured size. Real liners and caps are often amorphous, and ours are crystals.", "clean_interface": {"method": "r²SCAN", "surface_cells_of_wire_and_partner": [14, 10], "angle_between_their_shortest_lattice_vectors_deg": 10.2, "wire_strain_percent": 0, "partner_principal_strains_percent": [3.1, -2.7], "wire_thickness_A": 14.7, "partner_thickness_A": 9.2, "wire_atoms_in_a_full_layer": 14, "wire_atoms_added_at_the_interface": 0, "wires_outer_layers": [{"atoms": 14, "spacing_from_the_partners_first_layer_A": 2.31}], "pairs_across_the_interface": {"Cu-Ta": {"shortest_A": 2.53, "within_3.62_A": {"pairs_per_nm2": 58.1, "mean_A": 2.99}}}, "work_of_separation_J_m2": 3.49, "work_of_parting_one_layer_within_the_wire_J_m2": 3.08, "found_by": "learned potentials' searches over translations and the number of the wire's atoms, with the lowest forms relaxed in r²SCAN. The orientation and termination were chosen, and the interface was kept sharp."}, "in_the_perfect_crystal": [{"defect": "La on a site", "searched": {"PET-MAD": {"starts": 5, "forms": 1}, "r²SCAN": {"forms": 1}}, "forms": [{"form": "A", "La": {"neighbours_A": {"Cu": [2.72, 2.72, 2.72, 2.72, 2.72, 2.72, 2.72, 2.72, 2.72, 2.72, 2.72, 2.73]}, "next_atom_beyond_those_A": 3.56, "Voronoi_volume_A3": 14.3, "from_the_nearest_Cu_site_A": 0.0, "Bader_charge_e": 1.11}, "over_the_lowest_form_eV": {"r²SCAN": 0.0}}], "lowest_form_over_the_lowest_state_of_La_here_eV": {"r²SCAN": 0.19, "PBEsol": 0.05, "RPBE": 0.14}}, {"defect": "La in place of Cu, with one Cu vacancy", "searched": {"PET-MAD": {"starts": 20, "forms": 6, "paths": 8}, "r²SCAN": {"forms": 2, "paths": 1}}, "forms": [{"form": "A", "La": {"neighbours_A": {"Cu": [2.58, 2.58, 2.58, 2.58, 2.91, 2.91, 2.91, 2.91]}, "next_atom_beyond_those_A": 3.31, "Voronoi_volume_A3": 17.0, "from_the_nearest_Cu_site_A": 1.26, "Bader_charge_e": 1.3}, "emptiest_Cu_site_before_it_was_emptied": {"neighbours_A": {"Cu": [2.53, 2.53, 2.53, 2.53, 2.53, 2.53, 2.53, 2.53, 2.53, 2.53, 2.53, 2.53]}, "next_atom_beyond_those_A": 3.58, "Voronoi_volume_A3": 11.4}, "nearest_atom_to_that_site_now_A": 1.27, "La_to_that_A": 1.27, "over_the_lowest_form_eV": {"r²SCAN": 0.0}}, {"form": "B", "La": {"neighbours_A": {"Cu": [2.71, 2.71, 2.72, 2.72, 2.72, 2.73, 2.73, 2.74, 2.74, 2.74, 2.75, 2.75]}, "next_atom_beyond_those_A": 3.54, "Voronoi_volume_A3": 14.4, "from_the_nearest_Cu_site_A": 0.04, "Bader_charge_e": 1.12}, "emptiest_Cu_site_before_it_was_emptied": {"neighbours_A": {"Cu": [2.53, 2.53, 2.53, 2.53, 2.53, 2.53, 2.53, 2.53, 2.53, 2.53, 2.53, 2.53]}, "next_atom_beyond_those_A": 3.58, "Voronoi_volume_A3": 11.4}, "nearest_atom_to_that_site_now_A": 2.31, "La_to_that_A": 4.34, "over_the_lowest_form_eV": {"r²SCAN": 1.26}}], "lowest_form_over_the_lowest_state_of_La_here_eV": {"r²SCAN": 0.0, "PBEsol": 0.0, "RPBE": 0.0}, "main_hops": [{"hop": 1, "between_forms": ["A", "B"], "atoms_that_move_A": [["Cu", 2.3], ["La", 1.23]], "La_at_the_top": {"neighbours_A": {"Cu": [2.66, 2.66, 2.68, 2.71, 2.72, 2.74, 2.79, 2.79, 2.8, 2.81, 2.81, 2.86]}, "next_atom_beyond_those_A": 3.36, "Voronoi_volume_A3": 14.7, "Bader_charge_e": 1.16}, "top_over_its_two_ends_eV": {"r²SCAN": [1.33, 0.06]}, "top_over_the_lowest_form_eV": {"r²SCAN": 1.33}}], "lowest_route_in_any_direction": {"hops_in_a_repeat": 4, "repeat_A": 2.53, "highest_hop": 1, "migration_barrier_eV": {"r²SCAN": 1.33, "PBEsol": 1.3, "RPBE": 1.12}}}, {"defect": "La as an interstitial, or on a site beside an interstitial Cu atom", "not_calculated": "The learned potential put this defect's forms, and any routes that it found, over 1 eV above another's."}], "at_the_interface": [{"defect": "La on a site", "searched": {"PET-MAD": {"starts": 44, "forms": 26}, "r²SCAN": {"forms": 3}}, "forms": [{"form": "A", "La": {"height_A": -2.89, "neighbours_A": {"Cu": [2.68, 2.69, 2.72, 2.72, 2.73, 2.75, 2.75, 2.81, 2.81, 2.9, 2.91, 2.96]}, "next_atom_beyond_those_A": 3.38, "Voronoi_volume_A3": 15.2, "from_the_nearest_Cu_site_A": 0.23, "Bader_charge_e": 1.17}, "over_the_lowest_form_eV": {"r²SCAN": 0.0}}, {"form": "B", "La": {"height_A": -2.9, "neighbours_A": {"Cu": [2.7, 2.72, 2.72, 2.72, 2.73, 2.74, 2.75, 2.77, 2.83, 2.91, 2.91, 2.94]}, "next_atom_beyond_those_A": 3.34, "Voronoi_volume_A3": 15.1, "from_the_nearest_Cu_site_A": 0.3, "Bader_charge_e": 1.17}, "over_the_lowest_form_eV": {"r²SCAN": 0.02}}]}, {"defect": "La in place of Cu, with one Cu vacancy", "searched": {"PET-MAD": {"starts": 292, "forms": 131, "paths": 82}, "r²SCAN": {"forms": 26, "paths": 9, "further_tops_looked_at": 2}}, "forms": [{"form": "A", "La": {"height_A": -2.38, "neighbours_A": {"Cu": [2.76, 2.8, 2.8, 2.83, 2.83, 2.84, 2.84, 2.86, 2.88, 2.91, 3.02, 3.11, 3.23, 3.24, 3.29]}, "next_atom_beyond_those_A": 3.71, "Voronoi_volume_A3": 17.1, "from_the_nearest_Cu_site_A": 0.94, "Bader_charge_e": 1.3}, "emptiest_Cu_site_before_it_was_emptied": {"height_A": -1.23, "neighbours_A": {"Cu": [2.41, 2.45, 2.47, 2.48, 2.53, 2.53, 2.53, 2.54, 2.71], "Ta": [2.57]}, "next_atom_beyond_those_A": 3.13, "Voronoi_volume_A3": 12.4}, "nearest_atom_to_that_site_now_A": 1.32, "La_to_that_A": 1.73, "host_atoms_well_off_their_sites": 5, "over_the_lowest_form_eV": {"r²SCAN": 0.0}}, {"form": "B", "La": {"height_A": -2.37, "neighbours_A": {"Cu": [2.79, 2.79, 2.8, 2.82, 2.82, 2.83, 2.83, 2.87, 2.89, 2.9, 3.01, 3.12, 3.21, 3.27, 3.27]}, "next_atom_beyond_those_A": 3.69, "Voronoi_volume_A3": 17.0, "from_the_nearest_Cu_site_A": 0.87, "Bader_charge_e": 1.3}, "emptiest_Cu_site_before_it_was_emptied": {"height_A": -1.41, "neighbours_A": {"Cu": [2.41, 2.42, 2.43, 2.45, 2.46, 2.49, 2.5, 2.53, 2.62], "Ta": [2.53]}, "next_atom_beyond_those_A": 3.44, "Voronoi_volume_A3": 11.8}, "nearest_atom_to_that_site_now_A": 1.36, "La_to_that_A": 4.3, "host_atoms_well_off_their_sites": 7, "over_the_lowest_form_eV": {"r²SCAN": 0.07}}, {"form": "C", "La": {"height_A": -2.43, "neighbours_A": {"Cu": [2.59, 2.61, 2.63, 2.64, 2.8, 2.82, 3.0, 3.07, 3.09, 3.1, 3.16, 3.23]}, "next_atom_beyond_those_A": 3.26, "Voronoi_volume_A3": 16.9, "from_the_nearest_Cu_site_A": 0.99, "Bader_charge_e": 1.25}, "emptiest_Cu_site_before_it_was_emptied": {"height_A": -1.25, "neighbours_A": {"Cu": [2.4, 2.48, 2.49, 2.49, 2.5, 2.5, 2.52, 2.53, 2.73], "Ta": [2.59]}, "next_atom_beyond_those_A": 3.11, "Voronoi_volume_A3": 12.5}, "nearest_atom_to_that_site_now_A": 1.53, "La_to_that_A": 1.53, "over_the_lowest_form_eV": {"r²SCAN": 0.93}}, {"form": "D", "La": {"height_A": -1.26, "neighbours_A": {"Cu": [2.54, 2.68, 2.72, 3.01, 3.01, 3.16, 3.22, 3.26], "Ta": [2.97, 3.25]}, "next_atom_beyond_those_A": 3.29, "Voronoi_volume_A3": 19.2, "from_the_nearest_Cu_site_A": 1.26, "Bader_charge_e": 1.17}, "emptiest_Cu_site_before_it_was_emptied": {"height_A": -1.11, "neighbours_A": {"Cu": [2.41, 2.47, 2.48, 2.49, 2.55, 2.56, 2.57, 2.68, 2.73], "Ta": [2.68, 2.82]}, "next_atom_beyond_those_A": 3.17, "Voronoi_volume_A3": 12.7}, "nearest_atom_to_that_site_now_A": 1.31, "La_to_that_A": 1.31, "host_atoms_well_off_their_sites": 1, "over_the_lowest_form_eV": {"r²SCAN": 1.17}}], "lowest_form_over_the_lowest_state_of_La_here_eV": {"r²SCAN": 0.0, "PBEsol": 0.0, "RPBE": 0.0}, "main_hops": [{"hop": 1, "between_forms": ["D", "C"], "atoms_that_move_A": [["Cu", 3.46], ["La", 1.2]], "La_at_the_top": {"height_A": -1.19, "neighbours_A": {"Cu": [2.49, 2.67, 2.74, 2.81, 2.82, 2.84, 2.85, 2.92], "Ta": [2.8, 3.15]}, "next_atom_beyond_those_A": 3.32, "Voronoi_volume_A3": 17.2, "Bader_charge_e": 1.0}, "top_over_its_two_ends_eV": {"r²SCAN": [1.98, 2.23]}, "top_over_the_lowest_form_eV": {"r²SCAN": 3.16}}], "lowest_route_along_[-101]": {"hops_in_a_repeat": 12, "repeat_A": {"[-101]": 7.59, "[1-21]": 4.38}, "highest_hop": 1, "migration_barrier_eV": {"r²SCAN": 3.16, "PBEsol": 3.17, "RPBE": 2.75}}, "lowest_route_along_[1-21]": {"hops_in_a_repeat": 12, "repeat_A": {"[-101]": 7.59, "[1-21]": 4.38}, "highest_hop": 1, "migration_barrier_eV": {"r²SCAN": 3.16, "PBEsol": 3.17, "RPBE": 2.75}}}, {"defect": "La as an interstitial, or on a site beside an interstitial Cu atom", "not_calculated": "The learned potential put this defect's forms, and any routes that it found, over 1 eV above another's."}], "result": {"in the perfect crystal": {"carried_in_r²SCAN_by": "La in place of Cu, with one Cu vacancy", "activation_energy_eV": {"r²SCAN": 1.33, "PBEsol": 1.3, "RPBE": 1.12}}, "along [-101]": {"carried_in_r²SCAN_by": "La in place of Cu, with one Cu vacancy", "activation_energy_eV": {"r²SCAN": 3.16, "PBEsol": 3.17, "RPBE": 2.75}}, "along [1-21]": {"carried_in_r²SCAN_by": "La in place of Cu, with one Cu vacancy", "activation_energy_eV": {"r²SCAN": 3.16, "PBEsol": 3.17, "RPBE": 2.75}}, "easiest_top_over_the_lowest_state_in_the_perfect_crystal_eV": {"r²SCAN": 1.89, "PBEsol": 1.82, "RPBE": 1.5}, "easiest_direction_less_the_perfect_crystal_eV": {"r²SCAN": 1.83, "PBEsol": 1.88, "RPBE": 1.64}, "with_the_segregation_energy_counted": {"about": "That difference plus the segregation energy is the change in the activation energy of the flux of La, while it's dilute and in equilibrium with the perfect crystal. A strongly bound one soon fills its sites, and then gains less.", "easiest_direction_less_the_perfect_crystal_eV": {"r²SCAN": 0.56, "PBEsol": 0.52, "RPBE": 0.39}, "agreement": "The methods agree on the sign. In r²SCAN, PBEsol and RPBE that flux has a higher activation energy along the interface. They span 0.17 eV, or 30% of the largest."}, "log10_rates": {"about": "The common logarithm of (kT/h) exp(−E/kT), per second, with that activation energy as E. The prefactor is assumed, and entropies and correlation are left out, so it may be off by a few powers of ten.", "at_100_C": {"easiest direction": {"r²SCAN": -29.8, "PBEsol": -29.9, "RPBE": -24.3, "spread": 5.6}, "perfect crystal": {"r²SCAN": -5.1, "PBEsol": -4.7, "RPBE": -2.2, "spread": 2.9}}, "at_400_C": {"easiest direction": {"r²SCAN": -10.5, "PBEsol": -10.6, "RPBE": -7.4, "spread": 3.2}, "perfect crystal": {"r²SCAN": 3.2, "PBEsol": 3.4, "RPBE": 4.8, "spread": 1.6}}}}, "structures": {"of": "La in place of Cu, with one Cu vacancy, at the interface, relaxed in r²SCAN", "cell_A": [[7.5846, 4.379, 0.0], [-2.5282, 8.7579, 0.0], [0.9129, 1.7468, 23.9855]], "interface_at_z_A": 11.99, "symbols": "Ta Ta Ta Ta Ta Ta Ta Ta Ta Ta Cu Cu Cu Cu Cu Cu Cu Cu Cu Cu Cu Cu Cu Cu Ta Ta Ta Ta Ta Ta Ta Ta Ta Ta Ta Ta Ta Ta Ta Ta Ta Ta Ta Ta Ta Ta Ta Ta Ta Ta Ta Ta Ta Ta Cu Cu Cu Cu Cu Cu Cu Cu Cu Cu Cu Cu Cu Cu Cu Cu Cu Cu Cu Cu Cu Cu Cu Cu Cu Cu Cu Cu Cu Cu Cu Cu Cu Cu Cu Cu Cu Cu Cu Cu Cu Cu Cu Cu Cu Cu Cu Cu Cu Cu Cu Cu Cu Cu Cu Cu Cu Cu Cu Cu Cu Cu Cu Cu Cu Cu Cu Cu Cu Cu Cu Cu Cu Cu Cu Cu Cu Cu Cu Cu Cu Cu La", "lowest_form_A": [[3.62, 4.77, 20.0], [0.04, 10.9, 20.0], [2.33, 9.19, 20.1], [1.36, 6.51, 20.11], [0.34, 3.87, 20.05], [6.9, 5.65, 20.02], [3.34, 11.82, 20.03], [-0.98, 8.27, 20.04], [5.62, 10.02, 20.08], [4.63, 7.39, 20.05], [4.9, 8.84, 22.41], [6.29, 11.15, 22.4], [5.03, 13.2, 22.3], [6.22, 6.82, 22.32], [1.11, 6.77, 22.62], [0.08, 9.01, 22.3], [1.11, 2.26, 22.24], [7.39, 9.02, 22.46], [2.48, 8.84, 22.6], [1.38, 11.19, 22.22], [2.27, 4.45, 22.22], [3.82, 10.99, 22.42], [5.09, 4.63, 22.24], [3.55, 6.62, 22.31], [6.29, 7.83, 13.12], [5.29, 5.16, 13.14], [5.06, 12.22, 13.15], [4.06, 9.59, 13.22], [3.01, 6.94, 13.14], [2.0, 4.34, 13.13], [0.95, 1.72, 13.15], [1.75, 11.3, 13.09], [0.73, 8.74, 13.11], [-0.27, 6.11, 13.15], [0.34, 3.89, 15.44], [6.9, 5.64, 15.43], [-0.91, 8.28, 15.44], [5.67, 10.03, 15.48], [4.64, 7.4, 15.44], [3.62, 4.76, 15.42], [0.1, 10.9, 15.42], [3.38, 11.77, 15.42], [2.36, 9.15, 15.46], [1.36, 6.52, 15.46], [1.98, 4.34, 17.73], [0.97, 1.7, 17.73], [0.72, 8.7, 17.77], [-0.29, 6.08, 17.79], [6.26, 7.84, 17.76], [5.25, 5.21, 17.73], [1.71, 11.34, 17.73], [5.01, 12.21, 17.75], [3.99, 9.6, 17.79], [2.98, 6.97, 17.77], [5.3, 6.42, 0.5], [-1.04, 4.24, 0.58], [5.33, 10.84, 0.46], [6.57, 4.24, 0.4], [1.51, 4.21, 0.5], [0.23, 6.46, 0.59], [-0.99, 8.67, 0.38], [0.24, 2.04, 0.42], [2.79, 6.39, 0.56], [1.52, 8.65, 0.5], [2.79, 2.09, 0.34], [4.06, 8.6, 0.51], [2.79, 10.81, 0.42], [4.05, 4.24, 0.4], [6.57, 5.7, 2.51], [0.24, 3.5, 2.55], [-1.06, 5.71, 2.58], [5.3, 12.29, 2.49], [2.78, 3.51, 2.51], [1.49, 5.69, 2.57], [0.22, 7.92, 2.56], [1.52, 1.34, 2.48], [4.03, 5.69, 2.56], [2.75, 7.9, 2.56], [1.5, 10.1, 2.52], [5.27, 7.88, 2.58], [4.02, 10.09, 2.53], [5.3, 3.52, 2.5], [1.47, 7.16, 4.61], [2.73, 9.35, 4.63], [4.02, 2.78, 4.6], [2.75, 4.95, 4.6], [5.25, 9.35, 4.62], [4.02, 11.54, 4.58], [5.28, 4.96, 4.58], [3.99, 7.16, 4.61], [-1.06, 7.17, 4.61], [0.23, 0.59, 4.56], [6.54, 7.16, 4.59], [0.22, 9.36, 4.62], [1.5, 2.77, 4.57], [0.2, 4.96, 4.6], [2.72, 6.38, 6.65], [3.96, 8.6, 6.7], [2.74, 10.79, 6.71], [4.01, 4.21, 6.66], [6.5, 8.61, 6.65], [5.25, 10.81, 6.69], [6.54, 4.24, 6.62], [5.24, 6.42, 6.63], [0.18, 6.42, 6.64], [-1.07, 8.64, 6.67], [0.19, 2.05, 6.61], [1.45, 8.6, 6.72], [2.73, 2.05, 6.7], [1.45, 4.23, 6.62], [4.03, 5.63, 8.73], [5.26, 7.83, 8.74], [4.11, 10.0, 8.78], [2.82, 12.31, 8.7], [0.2, 3.53, 8.68], [-1.05, 5.6, 8.73], [5.2, 12.26, 8.79], [6.46, 5.74, 8.67], [1.38, 5.74, 8.7], [0.02, 7.79, 8.71], [1.28, 1.36, 8.72], [2.77, 7.7, 8.73], [2.67, 3.67, 8.7], [6.64, 4.59, 10.84], [7.25, 6.84, 10.81], [5.45, 9.03, 10.88], [3.72, 11.04, 11.01], [2.01, 2.9, 10.94], [0.3, 4.8, 10.88], [-1.4, 6.85, 10.82], [6.57, 13.51, 10.96], [2.62, 5.6, 10.79], [0.99, 7.25, 10.92], [4.85, 6.61, 10.93], [3.16, 8.45, 11.02], [1.76, 12.78, 10.86], [1.4, 10.05, 9.62]], "top_of_the_easiest_route_A": [[3.62, 4.77, 20.0], [0.04, 10.9, 20.0], [2.33, 9.19, 20.1], [1.36, 6.51, 20.11], [0.34, 3.87, 20.05], [6.9, 5.65, 20.02], [3.34, 11.82, 20.03], [-0.98, 8.27, 20.04], [5.62, 10.02, 20.08], [4.63, 7.39, 20.05], [4.9, 8.84, 22.41], [6.29, 11.15, 22.4], [5.03, 13.2, 22.3], [6.22, 6.82, 22.32], [1.11, 6.77, 22.62], [0.08, 9.01, 22.3], [1.11, 2.26, 22.24], [7.39, 9.02, 22.46], [2.48, 8.84, 22.6], [1.38, 11.19, 22.22], [2.27, 4.45, 22.22], [3.82, 10.99, 22.42], [5.09, 4.63, 22.24], [3.55, 6.62, 22.31], [6.11, 7.88, 13.39], [5.15, 5.23, 13.15], [4.96, 12.26, 13.15], [3.89, 9.67, 13.18], [2.89, 6.97, 13.16], [1.82, 4.36, 13.17], [0.88, 1.72, 13.29], [1.6, 11.38, 13.13], [0.65, 8.69, 13.06], [-0.4, 6.09, 13.13], [0.27, 3.92, 15.51], [6.82, 5.65, 15.48], [-0.98, 8.28, 15.43], [5.56, 10.06, 15.46], [4.52, 7.42, 15.5], [3.53, 4.78, 15.42], [0.03, 10.92, 15.45], [3.29, 11.8, 15.42], [2.27, 9.17, 15.45], [1.27, 6.55, 15.46], [1.94, 4.36, 17.76], [0.93, 1.71, 17.75], [0.68, 8.71, 17.77], [-0.34, 6.09, 17.79], [6.23, 7.84, 17.8], [5.21, 5.21, 17.74], [1.68, 11.34, 17.74], [4.98, 12.21, 17.75], [3.95, 9.61, 17.8], [2.94, 6.98, 17.79], [5.37, 6.41, 0.5], [-0.96, 4.24, 0.59], [5.42, 10.84, 0.44], [6.65, 4.24, 0.38], [1.58, 4.21, 0.49], [0.31, 6.46, 0.59], [-0.91, 8.68, 0.36], [0.31, 2.04, 0.41], [2.86, 6.38, 0.53], [1.59, 8.65, 0.49], [2.86, 2.09, 0.32], [4.14, 8.6, 0.49], [2.87, 10.81, 0.4], [4.12, 4.24, 0.39], [6.71, 5.7, 2.49], [0.38, 3.5, 2.55], [-0.9, 5.7, 2.59], [5.45, 12.29, 2.46], [2.92, 3.51, 2.49], [1.62, 5.68, 2.56], [0.36, 7.92, 2.54], [1.66, 1.35, 2.45], [4.16, 5.68, 2.53], [2.89, 7.88, 2.52], [1.64, 10.1, 2.48], [5.42, 7.88, 2.56], [4.18, 10.08, 2.48], [5.45, 3.52, 2.46], [1.67, 7.15, 4.56], [2.94, 9.35, 4.53], [4.23, 2.78, 4.53], [2.94, 4.95, 4.59], [5.47, 9.35, 4.61], [4.23, 11.54, 4.51], [5.48, 4.97, 4.54], [4.21, 7.15, 4.56], [-0.86, 7.17, 4.59], [0.44, 0.61, 4.52], [6.74, 7.16, 4.59], [0.43, 9.36, 4.55], [1.7, 2.79, 4.58], [0.42, 4.94, 4.62], [3.04, 6.43, 6.56], [4.23, 8.63, 6.61], [3.0, 10.79, 6.57], [4.27, 4.24, 6.6], [6.79, 8.6, 6.68], [5.52, 10.8, 6.67], [6.81, 4.22, 6.53], [5.52, 6.42, 6.61], [0.43, 6.41, 6.6], [-0.81, 8.65, 6.62], [0.47, 2.07, 6.63], [1.73, 8.57, 6.59], [3.0, 2.05, 6.6], [1.72, 4.22, 6.76], [4.32, 5.69, 8.73], [5.46, 7.89, 8.6], [4.32, 10.05, 8.75], [3.12, 12.2, 8.56], [1.28, 4.14, 9.59], [-0.69, 5.6, 8.77], [5.57, 12.28, 8.68], [6.81, 5.62, 8.56], [1.87, 5.96, 8.52], [0.44, 7.85, 8.59], [1.71, 1.47, 8.73], [3.05, 7.93, 8.77], [1.78, 9.98, 8.58], [3.24, 3.44, 8.67], [5.68, 4.77, 10.64], [5.3, 9.4, 10.98], [4.28, 11.46, 10.78], [2.22, 2.48, 11.14], [-0.86, 7.03, 10.75], [5.66, 13.56, 10.85], [3.28, 4.76, 11.02], [1.49, 6.59, 10.93], [0.48, 9.11, 10.53], [4.22, 7.03, 10.89], [2.77, 9.0, 10.96], [1.98, 11.28, 10.57], [7.02, 7.36, 10.8]]}, "run_times": ["search for forms and paths on the learned potential PET-MAD, 17 runs (107 to 138 atoms): 2 to 2,202 s each on 8 vCPUs (AMD EPYC, AMD EPYC 9755, Intel Xeon).", "search for forms and paths on the learned potential PET-MAD, 2 runs (137 to 139 atoms): 2,432 to 11,775 s each on 16 vCPUs (AMD EPYC, Intel Xeon).", "force constants on the learned potential PET-MAD, from which DFT's optimiser starts, 8 runs (137 to 138 atoms): 42 to 560 s each on 8 vCPUs (AMD EPYC, AMD EPYC 9755, Intel Xeon).", "r²SCAN relaxations of forms, paths and saddles in the DFT code, 11 runs (137 to 138 atoms): 12 to 457 s each on one H100.", "r²SCAN single point, with a search for lower electronic states, in the DFT code, 11 runs (107 to 138 atoms): 35 to 73 s each on one H100.", "PBEsol stresses of the perfect crystal, for its lattice, in the DFT code (1 atoms): 4 s on 16 vCPUs (AMD EPYC).", "PBEsol single point, with a search for lower electronic states, in the DFT code, 4 runs (137 to 138 atoms): 27 to 37 s each on one H100.", "RPBE stresses of the perfect crystal, for its lattice, in the DFT code (1 atoms): 5 s on 16 vCPUs (AMD EPYC).", "RPBE single point, with a search for lower electronic states, in the DFT code, 4 runs (137 to 138 atoms): 31 to 44 s each on one H100.", "r²SCAN single point, with a search for lower electronic states, in the DFT code (138 atoms): 64 s on one H200.", "PBEsol single point, with a search for lower electronic states, in the DFT code (138 atoms): 25 s on one H200.", "RPBE single point, with a search for lower electronic states, in the DFT code (138 atoms): 27 s on one H200.", "r²SCAN relaxations of forms, paths and saddles in the DFT code, 4 runs (107 to 108 atoms): 243 to 534 s each on 8 vCPUs (AMD EPYC 9755).", "PBEsol single point, with a search for lower electronic states, in the DFT code, 4 runs (107 to 108 atoms): 311 to 814 s each on 8 vCPUs (AMD EPYC, AMD EPYC 9755).", "RPBE single point, with a search for lower electronic states, in the DFT code, 4 runs (107 to 108 atoms): 339 to 668 s each on 8 vCPUs (AMD EPYC, AMD EPYC 9755).", "r²SCAN single point, with a search for lower electronic states, in the DFT code (108 atoms): 371 s on 16 vCPUs (AMD EPYC)."]}